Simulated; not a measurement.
{"formula": "Ba2GdInSe5", "space_group": "Cmc2_1", "property": "the gap in a hybrid made for molecules, with unscreened exchange at long range", "method": {"name": "a long-range corrected hybrid, starting from the crystal as relaxed in r²SCAN+rVV10", "program": "dft", "settings": {"hybrid": "CAM-B3LYP"}, "run_in": "CAM-B3LYP", "as_run": ["The DFT code calculated the crystal as relaxed in r²SCAN+rVV10, with no atom moved and in its magnetic order, in CAM-B3LYP, which has 19% exact exchange at short range and 65% at long range, with parameters fitted to molecules."], "in_general": "CAM-B3LYP (Yanai et al., 2004) and LC-ωPBE (Vydrov and Scuseria, 2006) lack a crystal's screening. Spin–orbit coupling and zero-point motion are left out. Allowing for those, in our tests CAM-B3LYP's gaps were 1 to 3 eV too wide in semiconductors and main-group oxides, and LC-ωPBE's 4 to 5, reaching 5 and 7 with partly filled d shells. CAM-B3LYP was within about 1 eV in alkali halides and alkaline-earth fluorides. The DFT code gives the levels and the moments. Our own scripts find the band edges, taking levels between the k-mesh's points from a like hybrid of shorter range."}, "notes": ["The DFT code calculated the crystal as relaxed in r²SCAN+rVV10, with no atom moved and in its magnetic order, in CAM-B3LYP, which has 19% exact exchange at short range and 65% at long range, with parameters fitted to molecules."], "values": {"band_gap_by_CAM-B3LYP_in_eV": 4.56}, "structure": {"cell": {"a": 4.289, "b": 18.856, "c": 13.31}, "sites": [["Ba", "4a", 0, 0.1169, 0], ["Ba", "4a", 0, 0.1318, 0.3677], ["Gd", "4a", 0, 0.2106, 0.6645], ["In", "4a", 0, 0.4483, 0.2447], ["Se", "4a", 0, 0.049, 0.6316], ["Se", "4a", 0, 0.291, 0.0228], ["Se", "4a", 0, 0.3136, 0.3144], ["Se", "4a", 0, 0.3576, 0.6813], ["Se", "4a", 0, 0.4949, 0.9164]], "relaxed_in": "r²SCAN+rVV10", "starting_structure": "a measured one from the Crystallography Open Database"}, "notes_on_the_results": {"notes": ["Band gap (CAM-B3LYP): 4.56 eV, direct. That is in the zone of the magnetic cell, which is twice as large as the crystal's primitive cell and folds its bands. r²SCAN+rVV10's own gap is 1.55 eV, and direct.", "Moments in CAM-B3LYP: Gd 6.98 (6.98 before) μB, with a net moment of 0.00 μB per formula unit."]}, "run_times": {"this_calculation": ["CAM-B3LYP single point (36 atoms, 4 k-points, spin-polarised): 18 min on 32 vCPUs (AMD EPYC).", "The DFT code, double-range-separated hybrid single point with band energies (36 atoms, 4 k-points, bands at 4 k-points, spin-polarised): 27 min on 32 vCPUs (AMD EPYC).", "Together these used 24 vCPU-hours."]}}